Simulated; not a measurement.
{"series": "Selective deposition: SiH₃Cl [chlorosilane] on each surface", "what_changes": "the surface", "about": "These values are gathered from the members' own records, and the series may have further members that aren't given here. A pair of members is compared in the methods that have both. The methods disagree on it if two put it in opposite orders, each by more than any stated margin, and it's otherwise too close to tell if one is within that margin. Signs are counted likewise. A percentage is null where the mean size is within the margin. Agreement between methods doesn't show that they're right.", "quantities": [{"quantity": "the whole molecule's adsorption energy, in eV", "methods_and_checks": ["Plane-wave PAW DFT on slabs in the DFT code. Learned potentials proposed the structures, r²SCAN+rVV10 converged them, and any other method is a single point on those. Energies have no zero-point terms. The fastest of the searched reactions is taken for each member, by transition-state theory at 250 °C and 10 Pa, so its sort can change along the series. No rate can exceed the gas's collisions with a site. A star marks what is bound to the surface, and an amorphous face is one small patch, whose sites may not be typical. A product can fall back until its by-product leaves, or until a further step uses it up, which is assumed to take a second. An H atom that splits off an arriving molecule on a metal is assumed not to return. This method's transition states missed our check against measurements: r²SCAN+rVV10 put 18 of 19, mostly of small molecules on silicon and metals, lower against the gas than experiments do, and was off by 0.38 eV on average (76% of their mean size, or 3.7 decades in a rate at 250 °C), and rev-vdW-DF2 by 0.30 eV (59%). A second check judged r²SCAN+rVV10's mean errors by pass marks that we fixed beforehand. Its measurements are mostly of small molecules, and its desorptions mostly of weakly bound ones, near 200 K. The 55 free-energy barriers to desorption from metals were 22% off, mostly too high, which passes, but is no better than guessing one value for all (rev-vdW-DF2 was 30% off, mostly too low, and misses). Without Au and Ag r²SCAN+rVV10's error is 32%, which would miss. The 31 on bare oxides and graphite were 18% off, which passes (rev-vdW-DF2 was 29% off, and misses). The 20 prefactors of desorption were 1.5 decades off, mostly too high, which only just passes, but is no better than guessing one value for all. The 16 free-energy barriers to a first reaction on metals were 26% off, mostly too low, which misses (rev-vdW-DF2 was 26% off, mostly too low, and misses). The 14 free-energy barriers to a layer's decomposition on metals were 51% off, mostly too high, which misses, and is no better than guessing one value for all (rev-vdW-DF2 was 50% off, and misses). The worst was four times too high, in a perfect layer that left its fragments no free site, and 3 more layers gave no value. The 10 chances that a precursor reacts at a collision were 4.2 decades off, too high in 8, which misses, and is no better than guessing one value for all (rev-vdW-DF2 was 4.0 decades off, too high in 8, and misses). About half of those references are our estimates from the dose that saturates a face, whereas the calculation is for its best site. The 12 chances that H₂ or CH₄ reacts at a collision with a metal were 1.6 decades off, too high in 12, which passes (rev-vdW-DF2 was 1.0 decades off, too high in 10, and passes). The 43 full layers' densities were 27% off, which misses. On metals the outcome was right for 42 of 43 molecules that react on heating, and 18 of 27 that leave whole, which misses. Another 5 of its slowest cases hadn't ended. No rate was checked for a precursor of Mo, Ru or Hf, on a native oxide, or for any precursor on a layer. These are calculated steps on ideal slabs, and no forecast of whether or where a film grows, even where the methods agree. A rule that we built on such steps called 22 of 50 published cases of selective deposition rightly (44%), where always saying “no selectivity” gets 25."], "members": [{"member": "Ge(100)-(2×1), with one H on each dimer atom", "note": "Our H-terminated Ge(100) is taken to keep all its H, but a dimer's loss of H₂ costs only 1.3 eV on average in r²SCAN+rVV10. So a hot face has some bare dimers, whose reactions are left out, and can outweigh those that are given.", "r²SCAN+rVV10": -0.27, "rev-vdW-DF2": -0.25, "optB88-vdW": -0.33, "HSE06-D3(BJ)": -0.41, "ωB97M-V": -0.35}, {"member": "Si(100)-(2×1), with one Cl on each dimer atom", "r²SCAN+rVV10": -0.2, "rev-vdW-DF2": -0.19, "optB88-vdW": -0.27, "HSE06-D3(BJ)": -0.25, "ωB97M-V": -0.23}, {"member": "Si(100)-(2×1), with one H on each dimer atom", "note": "Our H-terminated Si(100) is taken to keep all its H, but a dimer's loss of H₂ costs only 2.2 eV on average in r²SCAN+rVV10. So a hot face has some bare dimers, whose reactions are left out, and can outweigh those that are given.", "r²SCAN+rVV10": -0.26, "rev-vdW-DF2": -0.26, "optB88-vdW": -0.34, "HSE06-D3(BJ)": -0.39, "ωB97M-V": -0.34}, {"member": "Si(110), with one H on each top Si atom", "r²SCAN+rVV10": -0.21, "rev-vdW-DF2": -0.22, "optB88-vdW": -0.29, "HSE06-D3(BJ)": -0.29, "ωB97M-V": -0.27}, {"member": "Si₀.₅Ge₀.₅(100)-(2×1), with one Cl on each dimer atom", "r²SCAN+rVV10": -0.2, "rev-vdW-DF2": -0.19, "optB88-vdW": -0.27, "HSE06-D3(BJ)": -0.26, "ωB97M-V": -0.23}, {"member": "Si₀.₅Ge₀.₅(100)-(2×1), with one H on each dimer atom", "note": "Our H-terminated SiGe(100) is taken to keep all its H, but a dimer's loss of H₂ costs only 1.7 eV on average in r²SCAN+rVV10. So a hot face has some bare dimers, whose reactions are left out, and can outweigh those that are given.", "r²SCAN+rVV10": -0.27, "rev-vdW-DF2": -0.26, "optB88-vdW": -0.35, "HSE06-D3(BJ)": -0.41, "ωB97M-V": -0.35}, {"member": "amorphous Al₂O₃ with 7.2 OH per nm²", "note": "One of the face's protons moved to, or well towards, another atom under the bound molecule. The binding includes that, and no barrier to it was searched for.", "r²SCAN+rVV10": -1.06, "rev-vdW-DF2": -0.91, "optB88-vdW": -1.03, "HSE06-D3(BJ)": -1.17, "ωB97M-V": -1.1}, {"member": "amorphous HfO₂ with 6.7 OH per nm²", "r²SCAN+rVV10": -0.68, "rev-vdW-DF2": -0.51, "optB88-vdW": -0.57, "HSE06-D3(BJ)": -0.82, "ωB97M-V": -0.62}, {"member": "amorphous SiO₂ with 4.1 OH per nm²", "r²SCAN+rVV10": -0.55, "rev-vdW-DF2": -0.52, "optB88-vdW": -0.67, "HSE06-D3(BJ)": -0.64, "ωB97M-V": -0.6}, {"member": "amorphous Si₂N₂O with 1.7 NH₂, 3.4 OH and 3.4 NH per nm²", "r²SCAN+rVV10": -0.45, "rev-vdW-DF2": -0.39, "optB88-vdW": -0.5, "HSE06-D3(BJ)": -0.52, "ωB97M-V": -0.49}, {"member": "amorphous Si₃N₄ with 4.3 NH₂ and 4.3 NH per nm²", "r²SCAN+rVV10": -0.85, "rev-vdW-DF2": -0.8, "optB88-vdW": -0.89, "HSE06-D3(BJ)": -1.04, "ωB97M-V": -0.89}, {"member": "bare Si(100), with buckled dimers (p(2×2))", "note": "Scissions were searched for within a row of dimers. One across the trough between two rows is given only if a pose fell that way, and its top might be lower, as one molecule's was by 0.25 eV.", "r²SCAN+rVV10": -0.48, "rev-vdW-DF2": -0.47, "optB88-vdW": -0.54, "HSE06-D3(BJ)": -0.62}, {"member": "dried amorphous SiO₂, with strained, exposed Si and 1.4 free OH per nm²", "r²SCAN+rVV10": -0.49, "rev-vdW-DF2": -0.43, "optB88-vdW": -0.56, "HSE06-D3(BJ)": -0.55, "ωB97M-V": -0.54}, {"member": "methylated amorphous SiO₂ (a model of SiOCH), with 2.8 Si–CH₃ and 1.4 OH per nm²", "r²SCAN+rVV10": -0.42, "rev-vdW-DF2": -0.42, "optB88-vdW": -0.58, "HSE06-D3(BJ)": -0.55, "ωB97M-V": -0.47}]}, {"quantity": "the energy of the fastest reaction's top, from the reactants, in eV", "methods_and_checks": ["Plane-wave PAW DFT on slabs in the DFT code. Learned potentials proposed the structures, r²SCAN+rVV10 converged them, and any other method is a single point on those. Energies have no zero-point terms. The fastest of the searched reactions is taken for each member, by transition-state theory at 250 °C and 10 Pa, so its sort can change along the series. No rate can exceed the gas's collisions with a site. A star marks what is bound to the surface, and an amorphous face is one small patch, whose sites may not be typical. A product can fall back until its by-product leaves, or until a further step uses it up, which is assumed to take a second. An H atom that splits off an arriving molecule on a metal is assumed not to return. This method's transition states missed our check against measurements: r²SCAN+rVV10 put 18 of 19, mostly of small molecules on silicon and metals, lower against the gas than experiments do, and was off by 0.38 eV on average (76% of their mean size, or 3.7 decades in a rate at 250 °C), and rev-vdW-DF2 by 0.30 eV (59%). A second check judged r²SCAN+rVV10's mean errors by pass marks that we fixed beforehand. Its measurements are mostly of small molecules, and its desorptions mostly of weakly bound ones, near 200 K. The 55 free-energy barriers to desorption from metals were 22% off, mostly too high, which passes, but is no better than guessing one value for all (rev-vdW-DF2 was 30% off, mostly too low, and misses). Without Au and Ag r²SCAN+rVV10's error is 32%, which would miss. The 31 on bare oxides and graphite were 18% off, which passes (rev-vdW-DF2 was 29% off, and misses). The 20 prefactors of desorption were 1.5 decades off, mostly too high, which only just passes, but is no better than guessing one value for all. The 16 free-energy barriers to a first reaction on metals were 26% off, mostly too low, which misses (rev-vdW-DF2 was 26% off, mostly too low, and misses). The 14 free-energy barriers to a layer's decomposition on metals were 51% off, mostly too high, which misses, and is no better than guessing one value for all (rev-vdW-DF2 was 50% off, and misses). The worst was four times too high, in a perfect layer that left its fragments no free site, and 3 more layers gave no value. The 10 chances that a precursor reacts at a collision were 4.2 decades off, too high in 8, which misses, and is no better than guessing one value for all (rev-vdW-DF2 was 4.0 decades off, too high in 8, and misses). About half of those references are our estimates from the dose that saturates a face, whereas the calculation is for its best site. The 12 chances that H₂ or CH₄ reacts at a collision with a metal were 1.6 decades off, too high in 12, which passes (rev-vdW-DF2 was 1.0 decades off, too high in 10, and passes). The 43 full layers' densities were 27% off, which misses. On metals the outcome was right for 42 of 43 molecules that react on heating, and 18 of 27 that leave whole, which misses. Another 5 of its slowest cases hadn't ended. No rate was checked for a precursor of Mo, Ru or Hf, on a native oxide, or for any precursor on a layer. These are calculated steps on ideal slabs, and no forecast of whether or where a film grows, even where the methods agree. A rule that we built on such steps called 22 of 50 published cases of selective deposition rightly (44%), where always saying “no selectivity” gets 25."], "members": [{"member": "Ge(100)-(2×1), with one H on each dimer atom", "note": "Ge–H* + SiH₃Cl → Ge–Cl* + SiH₄. Another proposed path, which might be lower, came to nothing in DFT. Our H-terminated Ge(100) is taken to keep all its H, but a dimer's loss of H₂ costs only 1.3 eV on average in r²SCAN+rVV10. So a hot face has some bare dimers, whose reactions are left out, and can outweigh those that are given.", "r²SCAN+rVV10": 1.31, "rev-vdW-DF2": 1.16, "optB88-vdW": 1.05, "HSE06-D3(BJ)": 1.22, "ωB97M-V": 1.35}, {"member": "Si(100)-(2×1), with one Cl on each dimer atom", "note": "Cl* + SiH₃Cl → H* + SiH₂Cl₂.", "r²SCAN+rVV10": 1.32, "rev-vdW-DF2": 1.22, "optB88-vdW": 1.18, "HSE06-D3(BJ)": 1.2, "ωB97M-V": 1.31}, {"member": "Si(100)-(2×1), with one H on each dimer atom", "note": "Si–H* + SiH₃Cl → Si–Cl* + SiH₄. Our H-terminated Si(100) is taken to keep all its H, but a dimer's loss of H₂ costs only 2.2 eV on average in r²SCAN+rVV10. So a hot face has some bare dimers, whose reactions are left out, and can outweigh those that are given.", "r²SCAN+rVV10": 1.46, "rev-vdW-DF2": 1.34, "optB88-vdW": 1.3, "HSE06-D3(BJ)": 1.33, "ωB97M-V": 1.51}, {"member": "Si(110), with one H on each top Si atom", "note": "Si–H* + SiH₃Cl → Si–Cl* + SiH₄.", "r²SCAN+rVV10": 1.67, "rev-vdW-DF2": 1.53, "optB88-vdW": 1.5, "HSE06-D3(BJ)": 1.55, "ωB97M-V": 1.77}, {"member": "Si₀.₅Ge₀.₅(100)-(2×1), with one Cl on each dimer atom", "note": "Cl* + SiH₃Cl → H* + SiH₂Cl₂.", "r²SCAN+rVV10": 1.2, "optB88-vdW": 1.1, "HSE06-D3(BJ)": 1.14, "ωB97M-V": 1.32}, {"member": "Si₀.₅Ge₀.₅(100)-(2×1), with one H on each dimer atom", "note": "Ge–H* + SiH₃Cl → Ge–Cl* + SiH₄. Our H-terminated SiGe(100) is taken to keep all its H, but a dimer's loss of H₂ costs only 1.7 eV on average in r²SCAN+rVV10. So a hot face has some bare dimers, whose reactions are left out, and can outweigh those that are given.", "r²SCAN+rVV10": 1.31, "rev-vdW-DF2": 1.14, "optB88-vdW": 1.05, "HSE06-D3(BJ)": 1.2, "ωB97M-V": 1.37}, {"member": "amorphous Al₂O₃ with 7.2 OH per nm²", "note": "O–H* + SiH₃Cl → O–SiH₃* + HCl. One of the face's protons moved to, or well towards, another atom under the bound molecule. The binding includes that, and no barrier to it was searched for.", "r²SCAN+rVV10": -0.43, "rev-vdW-DF2": -0.21, "optB88-vdW": -0.32, "HSE06-D3(BJ)": -0.46, "ωB97M-V": -0.46}, {"member": "amorphous HfO₂ with 6.7 OH per nm²", "note": "O–H* + SiH₃Cl → O–SiH₃* + HCl. Its top is the highest structure on the lowest way through all that DFT's search calculated, and may be no true saddle. In r²SCAN+rVV10 its products lie 0.22 eV above that top, which can matter more to its rate.", "r²SCAN+rVV10": -0.35, "rev-vdW-DF2": -0.23, "optB88-vdW": -0.32, "HSE06-D3(BJ)": -0.44, "ωB97M-V": -0.35}, {"member": "amorphous SiO₂ with 4.1 OH per nm²", "note": "O–H* + SiH₃Cl → O–SiH₃* + HCl.", "r²SCAN+rVV10": 0.4, "rev-vdW-DF2": 0.49, "optB88-vdW": 0.41, "HSE06-D3(BJ)": 0.44, "ωB97M-V": 0.44}, {"member": "amorphous Si₂N₂O with 1.7 NH₂, 3.4 OH and 3.4 NH per nm²", "note": "O–H* + SiH₃Cl → O–SiH₃* + HCl.", "r²SCAN+rVV10": 0.2, "rev-vdW-DF2": 0.26, "optB88-vdW": 0.17, "HSE06-D3(BJ)": 0.11, "ωB97M-V": 0.19}, {"member": "amorphous Si₃N₄ with 4.3 NH₂ and 4.3 NH per nm²", "note": "N–H* + SiH₃Cl → N–SiH₃* + HCl. At its path's end the HCl has given its proton to another atom, so its desorption energy includes its forming again. In r²SCAN+rVV10 its products lie 0.39 eV above that top, which can matter more to its rate.", "r²SCAN+rVV10": -0.18, "rev-vdW-DF2": -0.15, "optB88-vdW": -0.22, "HSE06-D3(BJ)": -0.35, "ωB97M-V": -0.19}, {"member": "bare Si(100), with buckled dimers (p(2×2))", "note": "SiH₃Cl → SiH₃* + Cl*. Scissions were searched for within a row of dimers. One across the trough between two rows is given only if a pose fell that way, and its top might be lower, as one molecule's was by 0.25 eV.", "r²SCAN+rVV10": -0.32, "rev-vdW-DF2": -0.27, "optB88-vdW": -0.3, "HSE06-D3(BJ)": -0.45}, {"member": "dried amorphous SiO₂, with strained, exposed Si and 1.4 free OH per nm²", "note": "SiH₃Cl → SiH₃* + Cl*, opening one of the face's Si–O bonds. Its top has no imaginary vibration among the atoms that were moved, so it's very flat, or needs more of the face to move. ", "r²SCAN+rVV10": -0.17, "rev-vdW-DF2": -0.11, "optB88-vdW": -0.2, "HSE06-D3(BJ)": -0.22, "ωB97M-V": -0.15}, {"member": "methylated amorphous SiO₂ (a model of SiOCH), with 2.8 Si–CH₃ and 1.4 OH per nm²", "note": "O–H* + SiH₃Cl → O–SiH₃* + HCl.", "r²SCAN+rVV10": 0.58, "rev-vdW-DF2": 0.64, "optB88-vdW": 0.54, "HSE06-D3(BJ)": 0.53, "ωB97M-V": 0.58}]}, {"quantity": "the fastest reaction's barrier from the bound molecule, in eV", "methods_and_checks": ["Plane-wave PAW DFT on slabs in the DFT code. Learned potentials proposed the structures, r²SCAN+rVV10 converged them, and any other method is a single point on those. Energies have no zero-point terms. The fastest of the searched reactions is taken for each member, by transition-state theory at 250 °C and 10 Pa, so its sort can change along the series. No rate can exceed the gas's collisions with a site. A star marks what is bound to the surface, and an amorphous face is one small patch, whose sites may not be typical. A product can fall back until its by-product leaves, or until a further step uses it up, which is assumed to take a second. An H atom that splits off an arriving molecule on a metal is assumed not to return. This method's transition states missed our check against measurements: r²SCAN+rVV10 put 18 of 19, mostly of small molecules on silicon and metals, lower against the gas than experiments do, and was off by 0.38 eV on average (76% of their mean size, or 3.7 decades in a rate at 250 °C), and rev-vdW-DF2 by 0.30 eV (59%). A second check judged r²SCAN+rVV10's mean errors by pass marks that we fixed beforehand. Its measurements are mostly of small molecules, and its desorptions mostly of weakly bound ones, near 200 K. The 55 free-energy barriers to desorption from metals were 22% off, mostly too high, which passes, but is no better than guessing one value for all (rev-vdW-DF2 was 30% off, mostly too low, and misses). Without Au and Ag r²SCAN+rVV10's error is 32%, which would miss. The 31 on bare oxides and graphite were 18% off, which passes (rev-vdW-DF2 was 29% off, and misses). The 20 prefactors of desorption were 1.5 decades off, mostly too high, which only just passes, but is no better than guessing one value for all. The 16 free-energy barriers to a first reaction on metals were 26% off, mostly too low, which misses (rev-vdW-DF2 was 26% off, mostly too low, and misses). The 14 free-energy barriers to a layer's decomposition on metals were 51% off, mostly too high, which misses, and is no better than guessing one value for all (rev-vdW-DF2 was 50% off, and misses). The worst was four times too high, in a perfect layer that left its fragments no free site, and 3 more layers gave no value. The 10 chances that a precursor reacts at a collision were 4.2 decades off, too high in 8, which misses, and is no better than guessing one value for all (rev-vdW-DF2 was 4.0 decades off, too high in 8, and misses). About half of those references are our estimates from the dose that saturates a face, whereas the calculation is for its best site. The 12 chances that H₂ or CH₄ reacts at a collision with a metal were 1.6 decades off, too high in 12, which passes (rev-vdW-DF2 was 1.0 decades off, too high in 10, and passes). The 43 full layers' densities were 27% off, which misses. On metals the outcome was right for 42 of 43 molecules that react on heating, and 18 of 27 that leave whole, which misses. Another 5 of its slowest cases hadn't ended. No rate was checked for a precursor of Mo, Ru or Hf, on a native oxide, or for any precursor on a layer. These are calculated steps on ideal slabs, and no forecast of whether or where a film grows, even where the methods agree. A rule that we built on such steps called 22 of 50 published cases of selective deposition rightly (44%), where always saying “no selectivity” gets 25."], "members": [{"member": "Ge(100)-(2×1), with one H on each dimer atom", "note": "Ge–H* + SiH₃Cl → Ge–Cl* + SiH₄. Another proposed path, which might be lower, came to nothing in DFT. Our H-terminated Ge(100) is taken to keep all its H, but a dimer's loss of H₂ costs only 1.3 eV on average in r²SCAN+rVV10. So a hot face has some bare dimers, whose reactions are left out, and can outweigh those that are given.", "r²SCAN+rVV10": 1.59, "rev-vdW-DF2": 1.41, "optB88-vdW": 1.38, "HSE06-D3(BJ)": 1.62, "ωB97M-V": 1.7}, {"member": "Si(100)-(2×1), with one Cl on each dimer atom", "note": "Cl* + SiH₃Cl → H* + SiH₂Cl₂.", "r²SCAN+rVV10": 1.52, "rev-vdW-DF2": 1.41, "optB88-vdW": 1.45, "HSE06-D3(BJ)": 1.45, "ωB97M-V": 1.54}, {"member": "Si(100)-(2×1), with one H on each dimer atom", "note": "Si–H* + SiH₃Cl → Si–Cl* + SiH₄. Our H-terminated Si(100) is taken to keep all its H, but a dimer's loss of H₂ costs only 2.2 eV on average in r²SCAN+rVV10. So a hot face has some bare dimers, whose reactions are left out, and can outweigh those that are given.", "r²SCAN+rVV10": 1.71, "rev-vdW-DF2": 1.6, "optB88-vdW": 1.64, "HSE06-D3(BJ)": 1.72, "ωB97M-V": 1.85}, {"member": "Si(110), with one H on each top Si atom", "note": "Si–H* + SiH₃Cl → Si–Cl* + SiH₄.", "r²SCAN+rVV10": 1.88, "rev-vdW-DF2": 1.75, "optB88-vdW": 1.79, "HSE06-D3(BJ)": 1.84, "ωB97M-V": 2.04}, {"member": "Si₀.₅Ge₀.₅(100)-(2×1), with one Cl on each dimer atom", "note": "Cl* + SiH₃Cl → H* + SiH₂Cl₂.", "r²SCAN+rVV10": 1.4, "rev-vdW-DF2": 1.33, "optB88-vdW": 1.37, "HSE06-D3(BJ)": 1.4, "ωB97M-V": 1.55}, {"member": "Si₀.₅Ge₀.₅(100)-(2×1), with one H on each dimer atom", "note": "Ge–H* + SiH₃Cl → Ge–Cl* + SiH₄. Our H-terminated SiGe(100) is taken to keep all its H, but a dimer's loss of H₂ costs only 1.7 eV on average in r²SCAN+rVV10. So a hot face has some bare dimers, whose reactions are left out, and can outweigh those that are given.", "r²SCAN+rVV10": 1.58, "rev-vdW-DF2": 1.41, "optB88-vdW": 1.4, "HSE06-D3(BJ)": 1.61, "ωB97M-V": 1.72}, {"member": "amorphous Al₂O₃ with 7.2 OH per nm²", "note": "O–H* + SiH₃Cl → O–SiH₃* + HCl. One of the face's protons moved to, or well towards, another atom under the bound molecule. The binding includes that, and no barrier to it was searched for.", "r²SCAN+rVV10": 0.63, "rev-vdW-DF2": 0.7, "optB88-vdW": 0.71, "HSE06-D3(BJ)": 0.71, "ωB97M-V": 0.64}, {"member": "amorphous HfO₂ with 6.7 OH per nm²", "note": "O–H* + SiH₃Cl → O–SiH₃* + HCl. Its top is the highest structure on the lowest way through all that DFT's search calculated, and may be no true saddle. In r²SCAN+rVV10 its products lie 0.22 eV above that top, which can matter more to its rate.", "r²SCAN+rVV10": 0.33, "rev-vdW-DF2": 0.28, "optB88-vdW": 0.25, "HSE06-D3(BJ)": 0.37, "ωB97M-V": 0.27}, {"member": "amorphous SiO₂ with 4.1 OH per nm²", "note": "O–H* + SiH₃Cl → O–SiH₃* + HCl.", "r²SCAN+rVV10": 0.95, "rev-vdW-DF2": 1.01, "optB88-vdW": 1.08, "HSE06-D3(BJ)": 1.09, "ωB97M-V": 1.04}, {"member": "amorphous Si₂N₂O with 1.7 NH₂, 3.4 OH and 3.4 NH per nm²", "note": "O–H* + SiH₃Cl → O–SiH₃* + HCl.", "r²SCAN+rVV10": 0.65, "rev-vdW-DF2": 0.64, "optB88-vdW": 0.67, "HSE06-D3(BJ)": 0.63, "ωB97M-V": 0.68}, {"member": "amorphous Si₃N₄ with 4.3 NH₂ and 4.3 NH per nm²", "note": "N–H* + SiH₃Cl → N–SiH₃* + HCl. At its path's end the HCl has given its proton to another atom, so its desorption energy includes its forming again. In r²SCAN+rVV10 its products lie 0.39 eV above that top, which can matter more to its rate.", "r²SCAN+rVV10": 0.68, "rev-vdW-DF2": 0.66, "optB88-vdW": 0.67, "HSE06-D3(BJ)": 0.69, "ωB97M-V": 0.7}, {"member": "bare Si(100), with buckled dimers (p(2×2))", "note": "SiH₃Cl → SiH₃* + Cl*. Scissions were searched for within a row of dimers. One across the trough between two rows is given only if a pose fell that way, and its top might be lower, as one molecule's was by 0.25 eV.", "r²SCAN+rVV10": 0.16, "rev-vdW-DF2": 0.21, "optB88-vdW": 0.24, "HSE06-D3(BJ)": 0.17}, {"member": "dried amorphous SiO₂, with strained, exposed Si and 1.4 free OH per nm²", "note": "SiH₃Cl → SiH₃* + Cl*, opening one of the face's Si–O bonds. Its top has no imaginary vibration among the atoms that were moved, so it's very flat, or needs more of the face to move. ", "r²SCAN+rVV10": 0.32, "rev-vdW-DF2": 0.31, "optB88-vdW": 0.36, "HSE06-D3(BJ)": 0.33, "ωB97M-V": 0.39}, {"member": "methylated amorphous SiO₂ (a model of SiOCH), with 2.8 Si–CH₃ and 1.4 OH per nm²", "note": "O–H* + SiH₃Cl → O–SiH₃* + HCl.", "r²SCAN+rVV10": 1.01, "rev-vdW-DF2": 1.06, "optB88-vdW": 1.12, "HSE06-D3(BJ)": 1.08, "ωB97M-V": 1.05}]}, {"quantity": "the fastest reaction's effective free-energy barrier G at 250 °C and 10 Pa, in eV, such that its rate for a site is (kT/h) exp(−G/kT)", "methods_and_checks": ["Plane-wave PAW DFT on slabs in the DFT code. Learned potentials proposed the structures, r²SCAN+rVV10 converged them, and any other method is a single point on those. Energies have no zero-point terms. The fastest of the searched reactions is taken for each member, by transition-state theory at 250 °C and 10 Pa, so its sort can change along the series. No rate can exceed the gas's collisions with a site. A star marks what is bound to the surface, and an amorphous face is one small patch, whose sites may not be typical. A product can fall back until its by-product leaves, or until a further step uses it up, which is assumed to take a second. An H atom that splits off an arriving molecule on a metal is assumed not to return. This method's transition states missed our check against measurements: r²SCAN+rVV10 put 18 of 19, mostly of small molecules on silicon and metals, lower against the gas than experiments do, and was off by 0.38 eV on average (76% of their mean size, or 3.7 decades in a rate at 250 °C), and rev-vdW-DF2 by 0.30 eV (59%). A second check judged r²SCAN+rVV10's mean errors by pass marks that we fixed beforehand. Its measurements are mostly of small molecules, and its desorptions mostly of weakly bound ones, near 200 K. The 55 free-energy barriers to desorption from metals were 22% off, mostly too high, which passes, but is no better than guessing one value for all (rev-vdW-DF2 was 30% off, mostly too low, and misses). Without Au and Ag r²SCAN+rVV10's error is 32%, which would miss. The 31 on bare oxides and graphite were 18% off, which passes (rev-vdW-DF2 was 29% off, and misses). The 20 prefactors of desorption were 1.5 decades off, mostly too high, which only just passes, but is no better than guessing one value for all. The 16 free-energy barriers to a first reaction on metals were 26% off, mostly too low, which misses (rev-vdW-DF2 was 26% off, mostly too low, and misses). The 14 free-energy barriers to a layer's decomposition on metals were 51% off, mostly too high, which misses, and is no better than guessing one value for all (rev-vdW-DF2 was 50% off, and misses). The worst was four times too high, in a perfect layer that left its fragments no free site, and 3 more layers gave no value. The 10 chances that a precursor reacts at a collision were 4.2 decades off, too high in 8, which misses, and is no better than guessing one value for all (rev-vdW-DF2 was 4.0 decades off, too high in 8, and misses). About half of those references are our estimates from the dose that saturates a face, whereas the calculation is for its best site. The 12 chances that H₂ or CH₄ reacts at a collision with a metal were 1.6 decades off, too high in 12, which passes (rev-vdW-DF2 was 1.0 decades off, too high in 10, and passes). The 43 full layers' densities were 27% off, which misses. On metals the outcome was right for 42 of 43 molecules that react on heating, and 18 of 27 that leave whole, which misses. Another 5 of its slowest cases hadn't ended. No rate was checked for a precursor of Mo, Ru or Hf, on a native oxide, or for any precursor on a layer. These are calculated steps on ideal slabs, and no forecast of whether or where a film grows, even where the methods agree. A rule that we built on such steps called 22 of 50 published cases of selective deposition rightly (44%), where always saying “no selectivity” gets 25."], "members": [{"member": "Ge(100)-(2×1), with one H on each dimer atom", "note": "Ge–H* + SiH₃Cl → Ge–Cl* + SiH₄. Another proposed path, which might be lower, came to nothing in DFT. In r²SCAN+rVV10 that rate is 10^-11.6 s⁻¹. Our H-terminated Ge(100) is taken to keep all its H, but a dimer's loss of H₂ costs only 1.3 eV on average in r²SCAN+rVV10. So a hot face has some bare dimers, whose reactions are left out, and can outweigh those that are given.", "r²SCAN+rVV10": 2.56, "rev-vdW-DF2": 2.4, "optB88-vdW": 2.29, "HSE06-D3(BJ)": 2.46, "ωB97M-V": 2.59}, {"member": "Si(100)-(2×1), with one Cl on each dimer atom", "note": "Cl* + SiH₃Cl → H* + SiH₂Cl₂. In r²SCAN+rVV10 that rate is 10^-12.7 s⁻¹.", "r²SCAN+rVV10": 2.67, "rev-vdW-DF2": 2.57, "optB88-vdW": 2.53, "HSE06-D3(BJ)": 2.55, "ωB97M-V": 2.66}, {"member": "Si(100)-(2×1), with one H on each dimer atom", "note": "Si–H* + SiH₃Cl → Si–Cl* + SiH₄. In r²SCAN+rVV10 that rate is 10^-12.9 s⁻¹. Our H-terminated Si(100) is taken to keep all its H, but a dimer's loss of H₂ costs only 2.2 eV on average in r²SCAN+rVV10. So a hot face has some bare dimers, whose reactions are left out, and can outweigh those that are given.", "r²SCAN+rVV10": 2.7, "rev-vdW-DF2": 2.58, "optB88-vdW": 2.54, "HSE06-D3(BJ)": 2.57, "ωB97M-V": 2.75}, {"member": "Si(110), with one H on each top Si atom", "note": "Si–H* + SiH₃Cl → Si–Cl* + SiH₄. In r²SCAN+rVV10 that rate is 10^-15.7 s⁻¹.", "r²SCAN+rVV10": 2.99, "rev-vdW-DF2": 2.85, "optB88-vdW": 2.82, "HSE06-D3(BJ)": 2.87, "ωB97M-V": 3.09}, {"member": "Si₀.₅Ge₀.₅(100)-(2×1), with one Cl on each dimer atom", "note": "Cl* + SiH₃Cl → H* + SiH₂Cl₂. In r²SCAN+rVV10 that rate is 10^-11.7 s⁻¹.", "r²SCAN+rVV10": 2.57, "rev-vdW-DF2": 2.51, "optB88-vdW": 2.47, "HSE06-D3(BJ)": 2.51, "ωB97M-V": 2.68}, {"member": "Si₀.₅Ge₀.₅(100)-(2×1), with one H on each dimer atom", "note": "Ge–H* + SiH₃Cl → Ge–Cl* + SiH₄. In r²SCAN+rVV10 that rate is 10^-11.9 s⁻¹. Our H-terminated SiGe(100) is taken to keep all its H, but a dimer's loss of H₂ costs only 1.7 eV on average in r²SCAN+rVV10. So a hot face has some bare dimers, whose reactions are left out, and can outweigh those that are given.", "r²SCAN+rVV10": 2.59, "rev-vdW-DF2": 2.42, "optB88-vdW": 2.33, "HSE06-D3(BJ)": 2.48, "ωB97M-V": 2.64}, {"member": "amorphous Al₂O₃ with 7.2 OH per nm²", "note": "O–H* + SiH₃Cl → O–SiH₃* + HCl. In r²SCAN+rVV10 that rate is 10^2.6 s⁻¹. One of the face's protons moved to, or well towards, another atom under the bound molecule. The binding includes that, and no barrier to it was searched for.", "r²SCAN+rVV10": 1.08, "rev-vdW-DF2": 1.3, "optB88-vdW": 1.19, "HSE06-D3(BJ)": 1.05, "ωB97M-V": 1.05}, {"member": "amorphous HfO₂ with 6.7 OH per nm²", "note": "O–H* + SiH₃Cl → O–SiH₃* + HCl. Its top is the highest structure on the lowest way through all that DFT's search calculated, and may be no true saddle. In r²SCAN+rVV10 its products lie 0.22 eV above that top, which can matter more to its rate. In r²SCAN+rVV10 that rate is 10^3.3 s⁻¹.", "r²SCAN+rVV10": 1.01, "rev-vdW-DF2": 1.12, "optB88-vdW": 1.03, "HSE06-D3(BJ)": 0.93, "ωB97M-V": 1.01}, {"member": "amorphous SiO₂ with 4.1 OH per nm²", "note": "O–H* + SiH₃Cl → O–SiH₃* + HCl. In r²SCAN+rVV10 that rate is 10^-4.5 s⁻¹.", "r²SCAN+rVV10": 1.82, "rev-vdW-DF2": 1.9, "optB88-vdW": 1.82, "HSE06-D3(BJ)": 1.86, "ωB97M-V": 1.86}, {"member": "amorphous Si₂N₂O with 1.7 NH₂, 3.4 OH and 3.4 NH per nm²", "note": "O–H* + SiH₃Cl → O–SiH₃* + HCl. In r²SCAN+rVV10 that rate is 10^-2.5 s⁻¹.", "r²SCAN+rVV10": 1.62, "rev-vdW-DF2": 1.67, "optB88-vdW": 1.58, "HSE06-D3(BJ)": 1.53, "ωB97M-V": 1.61}, {"member": "amorphous Si₃N₄ with 4.3 NH₂ and 4.3 NH per nm²", "note": "N–H* + SiH₃Cl → N–SiH₃* + HCl. At its path's end the HCl has given its proton to another atom, so its desorption energy includes its forming again. In r²SCAN+rVV10 its products lie 0.39 eV above that top, which can matter more to its rate. In r²SCAN+rVV10 that rate is 10^0.9 s⁻¹.", "r²SCAN+rVV10": 1.26, "rev-vdW-DF2": 1.29, "optB88-vdW": 1.22, "HSE06-D3(BJ)": 1.1, "ωB97M-V": 1.25}, {"member": "bare Si(100), with buckled dimers (p(2×2))", "note": "SiH₃Cl → SiH₃* + Cl*. In r²SCAN+rVV10 that rate is 10^3.1 s⁻¹. Scissions were searched for within a row of dimers. One across the trough between two rows is given only if a pose fell that way, and its top might be lower, as one molecule's was by 0.25 eV.", "r²SCAN+rVV10": 1.03, "rev-vdW-DF2": 1.09, "optB88-vdW": 1.05, "HSE06-D3(BJ)": 0.93}, {"member": "dried amorphous SiO₂, with strained, exposed Si and 1.4 free OH per nm²", "note": "SiH₃Cl → SiH₃* + Cl*, opening one of the face's Si–O bonds. Its top has no imaginary vibration among the atoms that were moved, so it's very flat, or needs more of the face to move. No value is given, since a reaction is crossed far faster than any lasts, so that the rate would rest on what happens next."}, {"member": "methylated amorphous SiO₂ (a model of SiOCH), with 2.8 Si–CH₃ and 1.4 OH per nm²", "note": "O–H* + SiH₃Cl → O–SiH₃* + HCl. In r²SCAN+rVV10 that rate is 10^-5.9 s⁻¹.", "r²SCAN+rVV10": 1.97, "rev-vdW-DF2": 2.03, "optB88-vdW": 1.93, "HSE06-D3(BJ)": 1.92, "ωB97M-V": 1.97}]}]}